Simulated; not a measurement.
{"formula": "Ag2Cu2NpS4", "space_group": "C2/m", "property": "magnetic ground state among collinear orders", "method": {"name": "r²SCAN", "program": "dft", "known_error": "On compounds of Ce, Yb and the actinides in our tests, it told rightly whether a magnet has a net moment or is an antiferromagnet in 29 of 41, and gave moments to 30 of 43 that have no magnetic order."}, "notes": ["The moments are spins alone, and a site's is that within a sphere whose radius is about 0.4 of its atom's shortest bond.", "A label such as S1 counts that element's sites, in the structure's order.", "The values with spin–orbit coupling rest on a further run, with no atom moved and the spins started along c. All the others leave it out. A small change in an actinide's spin doesn't show that the coupling matters little.", "A partly filled 5f shell has several states in r²SCAN, and a calculation can end in one that is up to 0.1 eV per atom above the lowest, with another gap and another ranking of the magnetic orders.", "The moments on neptunium are the spins alone, without the orbital moment, which opposes the spin and is usually as large or larger. The real moments on neptunium, and their order, may be quite different, or they may vanish.", "The fillings of the 5f orbitals in these states weren't compared, so some of the difference between them may not be a coupling of the spins.", "r²SCAN puts the filled 5f levels of neptunium too high and the empty ones too low, so the real gap may be much wider than r²SCAN's."], "caution": "Some of these results are doubtful; see the notes after them.", "structure": {"cell": {"a": 13.877, "b": 3.89, "c": 7.484, "beta": 121.29}, "sites": [["Ag", "4i", 0.135, 0, 0.7302], ["Cu", "4i", 0.3186, 0, 0.6173], ["Np", "2a", 0, 0, 0], ["S", "4i", 0.2261, 0, 0.2503], ["S", "4i", 0.4902, 0, 0.2452]], "relaxed_in": "r²SCAN", "starting_structure": "a calculated one from the Alexandria database"}, "values": {"magnetic_order": "antiferromagnetic", "kind_of_order_is_decided_in_this_method": true, "net_moment_μB_per_formula_unit": 0.0, "site_moments_μB": {"Np": [2.99, -2.99], "S1": [0.03, -0.03]}, "with_spin_orbit": {"sizes_of_spin_moments_μB": {"Np": 2.81}}, "without_it_on_the_same_k_points": {"sizes_of_spin_moments_μB": {"Np": 2.99}}, "list_of_orders": [{"order": "the ground state's order (spins opposed in all of the Np–Np pairs at 3.89 Å, half at 7.19 Å, half at 7.37 Å and all at 7.48 Å)", "energy_meV_per_magnetic_atom": -128}, {"order": "spins opposed in all of the Np–Np pairs at 3.89 Å, half at 7.19 Å, half at 7.37 Å and none at 7.48 Å", "energy_meV_per_magnetic_atom": -127}, {"order": "spins opposed in none of the Np–Np pairs at 3.89 Å, all at 7.19 Å, none at 7.37 Å and all at 7.48 Å", "energy_meV_per_magnetic_atom": -3.3}, {"order": "spins opposed in none of the Np–Np pairs at 3.89 Å, all at 7.19 Å, all at 7.37 Å and none at 7.48 Å", "energy_meV_per_magnetic_atom": -1.2}, {"order": "parallel spins", "energy_meV_per_magnetic_atom": 0}]}, "ground_state": {"method": "r²SCAN", "program": "dft", "energy_above_hull_meV_per_atom": 28}, "notes_on_the_results": {"notes": ["By their coarse meshes of k-points, the list's energies can be several meV off.", "Spins are opposed in all of the Np–Np pairs at 3.89 Å. The spins form alternating (1 1 −1) layers, 3.5 Å apart.", "This is the lowest state found from seven collinear starts. The list's distances and energies, per Np, are from rougher runs with fewer k-points, on the structure relaxed from parallel spins. With the two compared states relaxed and with the full k-points, this state lies 129 meV per Np below parallel spins. The list leaves out further states, from +2.0 up."]}}